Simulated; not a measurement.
{"formula": "C11H11ClFeSi", "space_group": "Cc", "property": "Bader charges", "method": {"name": "r²SCAN+rVV10, with Bader's analysis of the density", "program": "our DFT code", "known_error": "In our tests on over 100 crystals, our DFT code's and VASP's mean charges of an element differed by 0.01 e in the median, and by about 0.3 e at most, in perchlorates, where our DFT code's match a calculation with all the electrons."}, "notes": ["Sites are numbered by element in the order of the structure's list, and are given only where an element's atoms differ by 0.05 e or more.", "A Bader charge is not an oxidation state: in a salt it's usually smaller, and in an alloy it also counts how the atoms share the space.", "Our own script averages the atoms' charges, and gives any maximum of the density on a bond between two like atoms of a non-metal or metalloid to those atoms.", "The remaining notes are on the crystal's structure and ground state.", "In a crystal of molecules, the gap in r²SCAN+rVV10 was typically 35 to 45% narrower than by G₀W₀ in our tests."], "values": {"mean_charges_e": {"Fe": 0.83, "Si": 2.94, "C": -0.35, "H": 0.08, "Cl": -0.79}, "charges_of_unlike_sites_e": {"C1": -0.16, "C2": -0.15, "C3": -0.83, "C4": -0.18, "C5": -0.17, "C6": -0.82, "C7": -0.85, "C8": -0.15, "C9": -0.15, "C10": -0.17, "C11": -0.16}, "mean_basin_volumes_Å3": {"Fe": 10.4, "Si": 4.6, "C": 11.8, "H": 6.7, "Cl": 34.8}}, "structure": {"cell": {"a": 13.299, "b": 10.028, "c": 7.707, "beta": 95.12}, "sites": [["Fe", "4a", 0.001, 0.2278, -0.0017], ["Si", "4a", 0.1769, 0.2133, 0.8642], ["C", "4a", 0.0112, 0.0399, 0.911], ["C", "4a", 0.0154, 0.2783, 0.2582], ["C", "4a", 0.0523, 0.1348, 0.7948], ["C", "4a", 0.0645, 0.4089, 0.0338], ["C", "4a", 0.1062, 0.2234, 0.203], ["C", "4a", 0.1387, 0.3029, 0.0612], ["C", "4a", 0.2298, 0.318, 0.6985], ["C", "4a", 0.3814, 0.3173, 0.3184], ["C", "4a", 0.4075, 0.4304, 0.4254], ["C", "4a", 0.4691, 0.2773, 0.2379], ["C", "4a", 0.4895, 0.1073, 0.6539], ["H", "4a", 0.054, 0.0358, 0.485], ["H", "4a", 0.0633, 0.484, 0.933], ["H", "4a", 0.1421, 0.1323, 0.2512], ["H", "4a", 0.2371, 0.2603, 0.58], ["H", "4a", 0.181, 0.4038, 0.6658], ["H", "4a", 0.3045, 0.3553, 0.7451], ["H", "4a", 0.3083, 0.2701, 0.2998], ["H", "4a", 0.3582, 0.4837, 0.5053], ["H", "4a", 0.4245, 0.0444, 0.6649], ["H", "4a", 0.4738, 0.1908, 0.1552], ["H", "4a", 0.4729, 0.2608, 0.8598], ["Cl", "4a", 0.2779, 0.0621, 0.944]], "relaxed_in": "r²SCAN+rVV10", "starting_structure": "a measured one from the Crystallography Open Database"}, "ground_state": {"method": "r²SCAN+rVV10", "program": "our DFT code", "energy_above_hull_meV_per_atom": 192, "magnetic_order": "none"}, "run_times": {"this_property": ["Our DFT code, r²SCAN+rVV10 single point with Bader charges (50 atoms, 80 k-points): 53 s on 16 vCPUs (Intel Xeon)."]}}